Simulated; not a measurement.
{"material": "TaSi₂ on AlP(110)", "family": "semiconductors under one contact", "design": {"semiconductor": "AlP", "face": "(110)", "contact": "TaSi2"}, "name": "TaSi₂ on AlP(110)", "semiconductor": "AlP", "semiconductor_face": "(110)", "contact": "TaSi2", "contact_structure": "CrSi₂ type", "contact_space_group": "P6_222", "spin": "none, so any magnetic order is left out", "terminating_element": null, "segregated_element": null, "method": "Periodic cells of alternating semiconductor and contact, each with two interfaces and its own orientation of the contact, which takes the strain. The learned potential PET-MAD chose each cell's endings and arrangement. Our DFT code then relaxed all but the semiconductor's middle in r²SCAN (PAW, 480 eV). A barrier joins r²SCAN's Fermi level to the bulk's HSE06 band edges through the electrostatic potential in that middle, with spin–orbit coupling in the valence edge. It and the interface energy are means of the cell's two interfaces. The interface energy is against the bulk semiconductor and the strained contact, whose strain energy is the learned potential's, at the chemical potentials given, which are in the middle of any range that is left free, and against the pure element for any added atoms. That with no reservoir has each cell at the potentials that favour it least, of those that the two crystals allow. A relaxation has settled once its forces are under 0.12 eV/Å and the next step promises under 0.03 eV, or once they are under 0.35 eV/Å and two steps have gained under 0.03 eV.", "check_against_measurements": {"summary": "The calculated electron barriers were compared with 84 published values, for cleanly laid metals and a few silicides on 16 semiconductors, and their difference between two semiconductors under one contact was 0.42 eV off (root mean square), or 0.38 eV without two partly finished cases. Diamond, SiC, GaN and ZnO were then set aside, as their barriers had been 0.6 to 1.2 eV off in separate checks of changing the contact, and on the other eleven it was 0.30 eV off, against 0.58 eV for predicting none, with barriers that were 0.16 eV too low on average, and nearly 0.4 eV on ZnS, ZnTe and CdTe. The difference between two contacts on one III–V crystal was worse than predicting none, and so was that between two nitrides or other such compounds on Si or Ge. On Ge, counting a later comparison, six of the seven contacts that were calculated under 0.35 eV measure 0.49 to 0.60. The ordered alloys, InAs, GaSb, AlSb, AlP, BP, BAs, BeTe, CdSe, the polar faces of CdS, compound contacts on any of these but Si and Ge, hole barriers, interface energies and the effect of changing the face are unchecked.", "properties": {"electron barrier": {"bar": "missed, with an error in a change of 0.42 eV, against a bar of 0.40 and 1.50 for predicting no change, once two partly finished cases are counted", "least_change_taken_as_resolved": "0.45 eV"}}, "failed": {"a barrier's change between two contacts on one III–V crystal": "an error in a change of 0.22 eV, against a bar of 0.40 and 0.17 for predicting no change", "a barrier's change between two nitrides or other such compounds on Si or Ge": "an error in a change of 0.36 eV, against a bar of 0.40 and 0.26 for predicting no change"}}, "notes": ["with one cell, the barrier is that of the arrangement found, and another search could give a different one", "every interface is clean and at 0 K; the search lets the outer 3 to 4 Å of each crystal mix, which for a reactive metal can take up most or all of the contact, as that may be only 11 Å thick", "the search is short and can miss the lowest arrangement, and the barriers have no image lowering or band bending", "the k-mesh is shifted to leave out the zone's centre, so states at a band's very edge aren't sampled; a negative barrier means that the Fermi level lies in the band, and its size is rough", "VASP supplied the band edges' small steps from the k-mesh to the true extrema, and the spin–orbit shift"], "electron_barrier_eV": 0.66, "hole_barrier_eV": 1.6, "hse06_band_gap_eV": 2.26, "interface_energy_J_per_m2": 1.75, "interface_energy_with_no_reservoir_J_per_m2": 1.84, "values_are": "means over the cells", "cells_without_a_result": 0, "barrier_standard_error_eV": 0.14, "barrier_standard_error_is": "from the 0.14 eV by which such a contact's cells usually scatter", "chemical_potentials_against_the_elements_eV": {"Al": -0.75, "P": -0.75, "Ta": -0.69, "Si": -0.35}, "cells": [{"contact_face": "(10-10)", "contact_strains_percent": [2.2, -0.8], "area_angstrom2": 63.5, "formula": "Al38P38Si42Ta22", "electron_barrier_eV": 0.66, "hole_barrier_eV": 1.6, "interface_energy_J_per_m2": 1.75, "rough_electron_barriers_at_the_semiconductors_upper_and_lower_faces_from_the_field_in_its_middle_eV": [0.54, 0.77], "k_mesh": [4, 4, 1], "largest_force_eV_per_angstrom": 0.108, "relaxation_settled": true, "thickest_mixed_layer_angstrom": 0.3, "contact_atoms": 64, "contact_atoms_over_3.6_angstrom_from_the_semiconductors": 43, "structure_from_the_learned_potential": {"lattice_angstrom": [[3.869, 5.472, 0.0], [-7.738, 5.472, 0.0], [1.915, -1.161, 39.699]], "species": ["Ta", "Ta", "Si", "Si", "Si", "Si", "Si", "Si", "Ta", "Ta", "Ta", "Ta", "Si", "Si", "Al", "P", "P", "P", "Al", "Al", "P", "P", "P", "Al", "Al", "Al", "Al", "Al", "Al", "P", "P", "P", "Al", "P", "Al", "P", "Al", "P", "Al", "P", "Al", "P", "Al", "P", "Al", "P", "Al", "P", "Al", "P", "Al", "P", "Al", "P", "Al", "P", "Al", "P", "Al", "P", "Al", "P", "Al", "P", "Al", "P", "Al", "P", "Al", "P", "Al", "P", "Al", "P", "P", "P", "P", "Al", "Al", "Al", "Al", "Al", "Al", "P", "P", "P", "P", "Si", "P", "Al", "Al", "Si", "Si", "Si", "Ta", "Ta", "Ta", "Ta", "Si", "Si", "Si", "Si", "Si", "Si", "Ta", "Ta", "Si", "Si", "Si", "Si", "Si", "Si", "Ta", "Ta", "Ta", "Ta", "Si", "Si", "Si", "Si", "Si", "Si", "Ta", "Ta", "Si", "Si", "Si", "Si", "Si", "Si", "Ta", "Ta", "Ta", "Ta", "Si", "Si", "Si", "Si", "Si", "Si"], "cartesian_positions_angstrom": [[1.67, 7.008, -15.877], [-2.214, 9.732, -15.848], [-5.78, 6.823, -15.274], [-2.45, 7.224, -15.12], [1.41, 4.46, -15.071], [-1.955, 4.056, -15.064], [3.631, 5.595, -14.521], [-0.33, 8.39, -14.506], [-4.399, 8.494, -13.832], [-3.865, 5.479, -13.82], [-0.572, 5.867, -13.787], [0.034, 2.662, -13.758], [1.699, 6.851, -13.299], [-6.021, 6.446, -12.846], [-1.743, 7.858, -11.855], [-3.696, 9.547, -11.702], [-0.095, 4.37, -11.703], [-3.908, 4.138, -11.647], [1.878, 3.063, -11.404], [-1.927, 2.924, -11.391], [-5.814, 6.877, -9.696], [-1.943, 6.854, -9.685], [1.969, 6.826, -9.642], [-3.839, 10.931, -9.726], [-3.868, 5.482, -9.706], [-0.014, 5.526, -9.612], [-1.927, 8.212, -7.751], [-5.797, 8.204, -7.715], [-1.928, 2.733, -7.704], [-3.862, 9.577, -7.773], [-3.865, 4.11, -7.758], [0.009, 4.097, -7.733], [-3.86, 5.465, -5.805], [-1.933, 6.844, -5.814], [-7.736, 5.466, -5.81], [-5.798, 6.828, -5.8], [-0.002, 5.476, -5.794], [-1.931, 1.361, -5.791], [-1.935, 8.208, -3.869], [-3.869, 4.104, -3.869], [1.935, 2.736, -3.869], [-3.869, 9.576, -3.869], [-1.935, 2.736, -3.869], [0.0, 4.104, -3.869], [-3.869, 5.472, -1.935], [-1.935, 6.84, -1.935], [-7.738, 5.472, -1.935], [-5.804, 6.84, -1.935], [0.0, 5.472, -1.935], [-1.935, 1.368, -1.935], [-1.935, 8.208, 0.0], [-3.869, 4.104, 0.0], [-5.804, 8.208, 0.0], [-3.869, 9.576, 0.0], [-1.935, 2.736, 0.0], [0.0, 4.104, 0.0], [-3.869, 5.472, 1.935], [-1.935, 6.84, 1.935], [-7.738, 5.472, 1.935], [-5.804, 6.84, 1.935], [0.0, 5.472, 1.935], [-1.935, 1.368, 1.935], [-1.935, 8.208, 3.869], [-3.869, 4.104, 3.869], [-5.804, 8.208, 3.869], [-3.869, 9.576, 3.869], [-1.935, 2.736, 3.869], [0.0, 4.104, 3.869], [-3.869, 5.498, 5.768], [-1.922, 6.834, 5.8], [-7.75, 5.486, 5.771], [-5.814, 6.854, 5.866], [0.001, 5.451, 5.807], [-1.946, 1.362, 5.813], [-3.856, 4.111, 7.67], [-3.891, 9.556, 7.675], [-0.017, 4.074, 7.765], [-1.928, 8.258, 7.684], [-1.958, 2.727, 7.746], [-5.812, 8.19, 7.858], [-3.883, 10.942, 9.54], [-3.778, 5.477, 9.56], [-0.088, 5.493, 9.643], [-1.952, 6.985, 9.64], [1.904, 6.784, 9.676], [-5.778, 6.752, 9.851], [-4.026, 9.614, 11.443], [-2.786, 4.643, 11.645], [-0.467, 4.362, 11.704], [-1.967, 2.173, 11.868], [-2.463, 7.642, 11.908], [-5.718, 6.952, 12.193], [-0.007, 0.375, 12.914], [-4.201, 3.152, 12.943], [-0.712, 6.051, 13.618], [0.086, 2.829, 13.643], [-4.537, 8.76, 13.67], [-3.859, 5.709, 13.688], [1.622, 7.199, 14.384], [-2.207, 9.943, 14.42], [1.27, 4.744, 14.926], [-1.866, 4.193, 14.983], [-2.586, 7.506, 15.018], [-5.734, 6.955, 15.099], [3.564, 5.824, 15.635], [-0.28, 8.58, 15.666], [-0.027, 2.909, 16.328], [-3.871, 5.65, 16.351], [-4.44, 8.783, 16.373], [-0.574, 6.03, 16.304], [1.639, 7.205, 16.976], [-2.225, 9.951, 16.977], [1.317, 4.707, 17.709], [-2.54, 7.448, 17.736], [-1.904, 4.24, 17.717], [-5.78, 6.977, 17.743], [3.572, 5.837, 18.469], [-0.289, 8.574, 18.472], [-0.662, 6.097, 19.118], [-4.535, 8.838, 19.13], [0.076, 2.846, 19.122], [-3.795, 5.58, 19.112], [1.639, 7.207, 19.768], [-2.229, 9.944, 19.773], [-1.947, 4.273, 20.42], [-5.818, 7.015, 20.427], [1.356, 4.667, 20.422], [-2.501, 7.405, 20.421], [-0.289, 8.575, 21.081], [3.575, 5.842, 21.067], [-0.609, 6.066, 21.813], [-4.489, 8.805, 21.829], [-3.845, 5.614, 21.8], [0.033, 2.874, 21.827], [1.64, 7.197, 22.598], [-2.226, 9.955, 22.58], [-2.592, 7.479, 23.183], [1.274, 4.718, 23.237], [-1.84, 4.203, 23.201], [-5.734, 6.969, 23.232]]}, "structure_relaxed_in_r2scan": {"lattice_angstrom": [[3.869, 5.472, 0.0], [-7.738, 5.472, 0.0], [1.917, -1.183, 39.762]], "species": ["Ta", "Ta", "Si", "Si", "Si", "Si", "Si", "Si", "Ta", "Ta", "Ta", "Ta", "Si", "Si", "Al", "P", "P", "P", "Al", "Al", "P", "P", "P", "Al", "Al", "Al", "Al", "Al", "Al", "P", "P", "P", "Al", "P", "Al", "P", "Al", "P", "Al", "P", "Al", "P", "Al", "P", "Al", "P", "Al", "P", "Al", "P", "Al", "P", "Al", "P", "Al", "P", "Al", "P", "Al", "P", "Al", "P", "Al", "P", "Al", "P", "Al", "P", "Al", "P", "Al", "P", "Al", "P", "P", "P", "P", "Al", "Al", "Al", "Al", "Al", "Al", "P", "P", "P", "P", "Si", "P", "Al", "Al", "Si", "Si", "Si", "Ta", "Ta", "Ta", "Ta", "Si", "Si", "Si", "Si", "Si", "Si", "Ta", "Ta", "Si", "Si", "Si", "Si", "Si", "Si", "Ta", "Ta", "Ta", "Ta", "Si", "Si", "Si", "Si", "Si", "Si", "Ta", "Ta", "Si", "Si", "Si", "Si", "Si", "Si", "Ta", "Ta", "Ta", "Ta", "Si", "Si", "Si", "Si", "Si", "Si"], "cartesian_positions_angstrom": [[1.65, 7.011, -15.918], [-2.212, 9.744, -15.88], [-5.774, 6.802, -15.26], [-2.44, 7.26, -15.108], [1.423, 4.457, -15.081], [-1.941, 4.062, -15.072], [3.633, 5.587, -14.556], [-0.319, 8.422, -14.509], [-4.394, 8.52, -13.822], [-3.832, 5.514, -13.787], [-0.57, 5.874, -13.798], [0.05, 2.665, -13.743], [1.739, 6.766, -13.315], [-5.998, 6.426, -12.844], [-1.802, 7.815, -11.88], [-3.72, 9.516, -11.661], [-0.137, 4.363, -11.719], [-3.943, 4.104, -11.651], [1.837, 3.019, -11.418], [-1.951, 2.884, -11.436], [-5.818, 6.884, -9.666], [-1.954, 6.848, -9.686], [1.958, 6.815, -9.651], [-3.84, 10.933, -9.72], [-3.878, 5.48, -9.724], [-0.027, 5.513, -9.632], [-1.933, 8.212, -7.764], [-5.796, 8.219, -7.71], [-1.935, 2.733, -7.728], [-3.862, 9.587, -7.762], [-3.87, 4.113, -7.765], [0.003, 4.1, -7.735], [-3.859, 5.463, -5.816], [-1.935, 6.85, -5.814], [-7.736, 5.471, -5.813], [-5.796, 6.834, -5.796], [-0.006, 5.478, -5.803], [-1.934, 1.367, -5.796], [-1.935, 8.208, -3.869], [-3.869, 4.104, -3.869], [1.935, 2.736, -3.869], [-3.869, 9.576, -3.869], [-1.935, 2.736, -3.869], [0.0, 4.104, -3.869], [-3.869, 5.472, -1.935], [-1.935, 6.84, -1.935], [-7.738, 5.472, -1.935], [-5.804, 6.84, -1.935], [0.0, 5.472, -1.935], [-1.935, 1.368, -1.935], [-1.935, 8.208, 0.0], [-3.869, 4.104, 0.0], [-5.804, 8.208, 0.0], [-3.869, 9.576, 0.0], [-1.935, 2.736, 0.0], [0.0, 4.104, 0.0], [-3.869, 5.472, 1.935], [-1.935, 6.84, 1.935], [-7.738, 5.472, 1.935], [-5.804, 6.84, 1.935], [0.0, 5.472, 1.935], [-1.935, 1.368, 1.935], [-1.935, 8.208, 3.869], [-3.869, 4.104, 3.869], [-5.804, 8.208, 3.869], [-3.869, 9.576, 3.869], [-1.935, 2.736, 3.869], [0.0, 4.104, 3.869], [-3.877, 5.507, 5.773], [-1.926, 6.845, 5.805], [-7.745, 5.494, 5.776], [-5.816, 6.873, 5.864], [-0.003, 5.458, 5.81], [-1.946, 1.369, 5.809], [-3.869, 4.123, 7.668], [-3.888, 9.57, 7.671], [-0.027, 4.093, 7.761], [-1.937, 8.26, 7.709], [-1.967, 2.748, 7.737], [-5.814, 8.216, 7.864], [-3.866, 10.952, 9.548], [-3.775, 5.479, 9.576], [-0.095, 5.502, 9.656], [-1.962, 7.002, 9.676], [1.897, 6.783, 9.634], [-5.769, 6.765, 9.823], [-4.216, 9.625, 11.397], [-2.8, 4.565, 11.632], [-0.477, 4.347, 11.696], [-1.964, 2.131, 11.828], [-2.471, 7.778, 11.922], [-5.715, 6.977, 12.162], [0.112, 0.303, 12.901], [-4.2, 3.132, 12.954], [-0.733, 5.993, 13.62], [0.07, 2.78, 13.64], [-4.538, 8.698, 13.652], [-3.809, 5.721, 13.682], [1.607, 7.17, 14.359], [-2.187, 9.907, 14.398], [1.276, 4.717, 14.909], [-1.858, 4.165, 14.991], [-2.577, 7.491, 15.017], [-5.728, 6.909, 15.084], [3.569, 5.837, 15.638], [-0.27, 8.567, 15.687], [-0.018, 2.9, 16.305], [-3.838, 5.633, 16.341], [-4.437, 8.778, 16.348], [-0.574, 5.998, 16.288], [1.651, 7.192, 16.99], [-2.218, 9.937, 16.978], [1.319, 4.688, 17.722], [-2.547, 7.44, 17.744], [-1.889, 4.226, 17.741], [-5.766, 6.969, 17.755], [3.58, 5.832, 18.473], [-0.282, 8.569, 18.484], [-0.657, 6.087, 19.14], [-4.526, 8.831, 19.153], [0.084, 2.843, 19.148], [-3.788, 5.58, 19.14], [1.646, 7.205, 19.782], [-2.224, 9.937, 19.783], [-1.932, 4.267, 20.461], [-5.807, 7.0, 20.46], [1.351, 4.661, 20.45], [-2.501, 7.403, 20.457], [-0.281, 8.567, 21.112], [3.572, 5.836, 21.083], [-0.614, 6.075, 21.86], [-4.498, 8.81, 21.88], [-3.835, 5.598, 21.838], [0.047, 2.861, 21.867], [1.646, 7.203, 22.641], [-2.221, 9.944, 22.6], [-2.59, 7.462, 23.235], [1.271, 4.692, 23.3], [-1.816, 4.216, 23.283], [-5.74, 6.956, 23.29]]}}], "notes_on_the_results": {"notes": ["the search could add or remove atoms at the chemical potentials given, as if from a reservoir, and the interface energy includes what that gained; had the two crystals been their only source, with pure elements left over, the same cells would give 1.84 J/m², or less if those elements reacted in turn"]}, "run_times": ["structure search with the learned potential PET-MAD, 2 runs (140 to 204 atoms): 787 to 1,134 s each on 16 vCPUs (AMD EPYC).", "r²SCAN relaxation in our DFT code (140 atoms): 161 s on 16 vCPUs (AMD EPYC).", "r²SCAN single point in our DFT code (140 atoms): 488 s on 16 vCPUs (AMD EPYC)."]}